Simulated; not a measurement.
{"material": "amorphous Hf₈₄Zr₁₆ oxide", "family": "amorphous high-κ oxides", "design": {"base": "Hf", "second": "Zr", "second_percent": 16, "third": null, "third_percent": 0, "fourth": null, "fourth_percent": 0, "nitrogen": 0}, "nominal_atomic_percent": {"Hf": 28.0, "O": 66.67, "Zr": 5.33}, "method": "One cell of this glass, which learned potentials quenched from the melt and DFT then relaxed. One cell's values scatter about the glass's. Springs kept the hot anions from pairing. So fast a quench leaves more disorder than a real glass has, and the composition may really crystallise or unmix. VASP then calculated the cells in r²SCAN+rVV10 at one k-point, without spin. A cell counts as relaxed if no force is over 0.15 eV/Å. A learned potential proposes how the ions follow a strain or a field, and directions in which it slides are pinned. That can leave one cell's modulus a fifth too high. The moduli are Voigt's averages, an upper bound. Neighbours are counted within 1.32 times the cation's usual distance to its three nearest anions, and their means are over the cations. The mean bond length averages each kind of bond's median. The formation energy is from the elements' crystals and molecules, whose runs had their own cutoff and k-meshes, with no correction. The electrons' responses are plain r²SCAN's. The spectrum is of independent electrons on a finer mesh, with the empty bands raised by HSE06's shift. Tauc's line is fitted where α is 30,000 to 200,000 per cm, and no gap is given where it ends well below the cells' lowest transitions. The index is at 633 nm, from ε∞ in a finite field, with that spectrum's dispersion.", "check_against_measurements": {"summary": "Against measurements on dense films and bulk glasses of oxides and oxynitrides, this method's mean error, and its root-mean-square error in a change, were: density 1% low and 5% (45 cases); Young's modulus 18% low and 21% (29 cases); index 1% high and 3% (34 cases); dielectric constant κ 3% low and 37% (76 cases); Tauc gap 13% low and 23% (31 cases, and 1 with no value). Over amorphous materials of all sorts, they were 1% high and 2% for 50 bond lengths, and 1% high and 13% for 53 coordination numbers. No formation energy or thermal conductivity was compared.", "properties": {"density": {"bar": "met", "least_change_taken_as_resolved": "12%"}, "Young's modulus": {"bar": "missed, with an error in a change of 21% (23% among films), against a bar of 11% and 64% for predicting no change", "least_change_taken_as_resolved": "26%"}, "refractive index": {"bar": "missed, with an error in a change of 4.1% among films, against a bar of 3.5% and 19% for predicting no change", "least_change_taken_as_resolved": "7%"}, "dielectric constant κ": {"bar": "missed, with an error in a change of 37% (45% among films), against a bar of 15% and 90% for predicting no change", "least_change_taken_as_resolved": "57%"}, "Tauc gap": {"bar": "missed, with an error in a change of 23%, against a bar of 9% and 39% for predicting no change", "least_change_taken_as_resolved": "26%"}, "mean bond length": {"bar": "missed, with an error in a change of 2.7% among films, against a bar of 2% and 22% for predicting no change", "least_change_taken_as_resolved": "4%"}, "mean coordination number": {"bar": "missed, with an error in a change of 13% (15% among films), against a bar of 10% and 69% for predicting no change", "least_change_taken_as_resolved": "17%"}}}, "atoms_in_the_cell": {"Hf": 28, "O": 68, "Zr": 6}, "density_g_per_cm3": 8.586, "youngs_modulus_gpa": 154.633, "mean_coordination": 6.412, "mean_bond_length_angstrom": 2.096, "formation_energy_ev_per_atom": -3.714, "bulk_modulus_gpa": 141.97, "shear_modulus_gpa": 58.641, "failures": [], "structure_from_the_learned_potential": {"cubic_cell_side_angstrom": 10.935, "positions_angstrom": {"Hf": [[9.632, 4.341, 3.437], [2.649, 6.801, 8.636], [8.477, 6.852, 1.009], [7.29, 8.399, 4.385], [6.838, 0.423, 3.245], [0.095, 7.695, 3.596], [1.419, 2.0, 7.348], [8.403, 2.808, 0.998], [5.544, 5.755, 9.814], [2.681, 9.414, 2.74], [10.08, 4.866, 9.119], [7.429, 5.64, 6.602], [2.408, 3.486, 10.544], [7.206, 8.466, 9.237], [5.046, 3.481, 1.656], [4.055, 6.939, 5.294], [6.238, 3.051, 4.874], [9.682, 10.082, 1.173], [9.646, 10.839, 4.519], [9.84, 7.813, 6.606], [2.136, 9.7, 6.004], [1.64, 10.462, 10.347], [4.147, 3.895, 7.46], [5.874, 0.289, 6.606], [2.449, 5.518, 2.93], [9.137, 2.592, 6.283], [7.348, 2.599, 8.829], [4.209, 9.389, 8.636]], "O": [[6.09, 0.085, 1.388], [6.917, 6.579, 8.355], [5.712, 4.631, 6.034], [10.52, 3.749, 5.191], [1.504, 1.663, 0.275], [6.783, 2.585, 2.574], [5.956, 1.048, 8.612], [3.512, 5.114, 9.605], [8.857, 1.308, 8.286], [10.311, 0.858, 6.251], [8.85, 8.973, 8.094], [1.871, 3.057, 3.398], [3.092, 4.399, 1.355], [10.873, 3.311, 7.6], [6.643, 7.192, 10.886], [4.121, 2.244, 0.421], [4.183, 6.319, 3.39], [8.456, 1.548, 4.391], [0.692, 4.33, 10.318], [10.622, 0.36, 2.892], [5.848, 9.51, 3.364], [8.391, 10.094, 2.912], [9.36, 6.323, 10.255], [1.21, 10.052, 1.342], [8.203, 9.016, 0.194], [0.312, 9.31, 6.988], [0.162, 5.64, 3.184], [5.983, 7.345, 5.549], [3.553, 0.008, 9.813], [8.401, 6.832, 5.345], [6.115, 9.428, 7.76], [5.747, 9.624, 10.211], [3.941, 10.536, 6.926], [1.999, 0.828, 5.762], [5.41, 1.043, 4.532], [7.333, 10.302, 5.372], [3.664, 5.801, 7.094], [0.331, 6.94, 5.515], [3.028, 8.173, 7.118], [9.523, 6.053, 7.441], [8.315, 3.993, 7.628], [2.764, 0.586, 3.11], [1.007, 5.803, 8.079], [1.0, 9.453, 4.252], [6.709, 2.329, 10.791], [2.227, 8.686, 9.522], [9.471, 8.82, 4.783], [3.38, 8.776, 4.628], [7.097, 2.055, 6.541], [2.335, 3.451, 6.183], [9.919, 8.019, 1.948], [1.841, 7.482, 2.599], [8.907, 0.942, 0.841], [2.815, 2.73, 8.642], [10.505, 10.173, 10.183], [5.822, 4.886, 0.631], [8.027, 4.121, 4.919], [4.555, 3.448, 3.674], [5.782, 4.017, 8.698], [2.361, 5.626, 4.918], [7.2, 7.539, 2.532], [4.006, 8.908, 1.39], [1.064, 0.448, 8.549], [8.502, 4.957, 1.852], [10.185, 2.922, 2.207], [4.586, 2.323, 6.276], [8.84, 3.509, 10.107], [4.549, 7.453, 9.26]], "Zr": [[1.079, 1.609, 2.225], [5.337, 0.776, 10.565], [3.235, 2.051, 4.574], [5.969, 8.881, 1.375], [0.88, 5.019, 6.168], [10.071, 10.654, 8.241]]}}, "structure_relaxed_by_dft": {"cubic_cell_side_angstrom": 10.866, "positions_angstrom": {"Hf": [[9.555, 4.322, 3.442], [2.628, 6.764, 8.639], [8.422, 6.809, 0.973], [7.291, 8.35, 4.318], [6.823, 0.44, 3.195], [0.115, 7.654, 3.578], [1.359, 1.972, 7.273], [8.336, 2.829, 1.001], [5.511, 5.707, 9.73], [2.699, 9.349, 2.728], [10.005, 4.827, 9.037], [7.357, 5.618, 6.471], [2.372, 3.461, 10.477], [7.154, 8.385, 9.157], [5.01, 3.46, 1.621], [4.062, 6.86, 5.29], [6.181, 3.033, 4.821], [9.618, 10.008, 1.191], [9.577, 10.781, 4.553], [9.791, 7.755, 6.554], [2.128, 9.617, 5.958], [1.622, 10.401, 10.305], [4.076, 3.856, 7.404], [5.847, 0.289, 6.549], [2.462, 5.456, 2.943], [9.059, 2.595, 6.27], [7.27, 2.587, 8.777], [4.183, 9.34, 8.563]], "O": [[6.034, 0.089, 1.38], [6.892, 6.508, 8.273], [5.623, 4.623, 5.961], [10.45, 3.706, 5.167], [1.453, 1.645, 0.264], [6.745, 2.594, 2.578], [5.892, 1.026, 8.546], [3.482, 5.083, 9.585], [8.774, 1.294, 8.225], [10.284, 0.899, 6.239], [8.803, 8.879, 8.038], [1.841, 3.057, 3.37], [3.1, 4.393, 1.331], [10.758, 3.298, 7.576], [6.586, 7.147, 10.808], [4.055, 2.222, 0.414], [4.207, 6.257, 3.381], [8.411, 1.574, 4.371], [0.65, 4.318, 10.29], [10.525, 0.351, 2.908], [5.81, 9.447, 3.349], [8.332, 9.981, 2.922], [9.248, 6.334, 10.096], [1.183, 9.995, 1.37], [8.127, 8.959, 0.207], [0.292, 9.286, 6.934], [0.179, 5.599, 3.248], [6.02, 7.267, 5.534], [3.509, 0.01, 9.742], [8.429, 6.746, 5.206], [6.091, 9.36, 7.674], [5.719, 9.576, 10.119], [3.917, 10.475, 6.858], [1.978, 0.805, 5.71], [5.393, 1.021, 4.493], [7.363, 10.254, 5.342], [3.659, 5.781, 7.102], [0.449, 6.99, 5.518], [3.007, 8.123, 7.093], [9.555, 5.923, 7.258], [8.216, 3.991, 7.593], [2.764, 0.578, 3.077], [1.014, 5.741, 8.063], [1.018, 9.411, 4.204], [6.636, 2.316, 10.749], [2.191, 8.626, 9.481], [9.444, 8.758, 4.754], [3.39, 8.693, 4.601], [7.027, 2.062, 6.497], [2.295, 3.432, 6.148], [9.873, 7.949, 1.915], [1.856, 7.421, 2.585], [8.802, 0.935, 0.919], [2.757, 2.709, 8.586], [10.421, 10.106, 10.142], [5.865, 4.83, 0.604], [7.954, 4.117, 4.897], [4.501, 3.428, 3.63], [5.705, 3.961, 8.636], [2.381, 5.595, 4.926], [7.156, 7.467, 2.498], [3.963, 8.857, 1.314], [1.054, 0.445, 8.513], [8.474, 4.927, 1.823], [10.116, 2.903, 2.21], [4.544, 2.297, 6.218], [8.772, 3.476, 10.032], [4.545, 7.417, 9.194]], "Zr": [[1.036, 1.592, 2.215], [5.278, 0.765, 10.492], [3.205, 2.027, 4.529], [5.93, 8.818, 1.346], [0.831, 5.018, 6.145], [9.999, 10.578, 8.206]]}}, "run_times": ["melt and quench on the learned potential PET-MAD-S 1.6 (with VASP's single points, to correct its pressure), 6 runs (99 to 102 atoms): 6,706 to 7,341 s each on 4 vCPUs (AMD EPYC).", "r²SCAN+rVV10 relaxation in VASP, 6 runs (99 to 102 atoms): 318 to 1,533 s each on 16 vCPUs (AMD EPYC).", "r²SCAN response to a field in VASP, 4 runs (99 to 102 atoms): 930 to 1,986 s each on 16 vCPUs (AMD EPYC, Intel Xeon).", "r²SCAN+rVV10 force constants in VASP, 4 runs (99 to 102 atoms): 448 to 720 s each on 16 vCPUs (AMD EPYC).", "r²SCAN+rVV10 elastic constants in VASP, 6 runs (99 to 102 atoms): 886 to 2,136 s each on 16 vCPUs (AMD EPYC, Intel Xeon).", "HSE06 levels in VASP, 4 runs (99 to 102 atoms): 185 to 259 s each on 16 vCPUs (AMD EPYC).", "r²SCAN optical spectrum in VASP, 4 runs (99 to 102 atoms): 508 to 580 s each on 16 vCPUs (AMD EPYC, Intel Xeon)."]}